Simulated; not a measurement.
{"formula": "Ti5Fe4Ni", "space_group": "P4/mmm", "property": "Bader charges", "method": {"name": "r²SCAN, with Bader's analysis of the density", "program": "our DFT code", "known_error": "In our tests on over 100 crystals, our DFT code's and VASP's mean charges of an element differed by 0.01 e in the median, and by about 0.3 e at most, in perchlorates, where our DFT code's match a calculation with all the electrons."}, "notes": ["A Bader charge is not an oxidation state: in a salt it's usually smaller, and in an alloy it also counts how the atoms share the space.", "Our own script averages the atoms' charges, and gives any maximum of the density on a bond between two like atoms of a non-metal or metalloid to those atoms.", "Electrons between the atoms, as in an electride, count as an atom's unless the density has a maximum there.", "The remaining notes are on the crystal's structure and ground state.", "r²SCAN puts the magnetic metals Cr, Fe and Co too low in energy beside many of their compounds, so one that has been made can seem unstable, most of all where that element is among its competing phases.", "r²SCAN can give a metal moments that are too large, or that the real one lacks, and can choose the wrong order."], "structure": {"cell": {"a": 2.97, "c": 14.874}, "sites": [["Ti", "1a", 0, 0, 0], ["Ti", "2g", 0, 0, 0.1986], ["Ti", "2g", 0, 0, 0.3965], ["Fe", "2h", 0.5, 0.5, 0.1], ["Fe", "2h", 0.5, 0.5, 0.3017], ["Ni", "1d", 0.5, 0.5, 0.5]], "relaxed_in": "r²SCAN", "starting_structure": "a calculated one from the Alexandria database"}, "values": {"mean_charges_e": {"Ti": 1.27, "Fe": -1.27, "Ni": -1.26}, "mean_basin_volumes_Å3": {"Ti": 9.8, "Fe": 16.4, "Ni": 16.5}}, "ground_state": {"method": "r²SCAN", "program": "our DFT code", "energy_above_hull_meV_per_atom": 16, "magnetic_order": "ferrimagnetic"}, "run_times": {"this_property": ["Our DFT code, r²SCAN single point with Bader charges (10 atoms, 648 k-points, spin-polarised): 2.6 min on 4 vCPUs (AMD EPYC)."]}}